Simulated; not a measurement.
{"formula": "LuBiO3", "space_group": "R3c", "property": "refractive index and optical absorption", "method": {"name": "r²SCAN by independent particles, moved to HSE06's gap, without excitons, local fields, phonons or spin–orbit coupling", "program": "dft", "known_error": "In our tests on 54 crystals with direct gaps over 1.2 eV, it missed the refractive index measured below the gap by 3% on average, while Abbe numbers were about a quarter too high, and absorption near the edge was often only half the measured."}, "notes": ["r²SCAN puts lutetium's filled 4f level too high, so it may form the valence top here or mix into it, where a real crystal's doesn't.", "The onsets share the error of HSE06's gap. In our tests on 56 compounds of Tl, Pb or Bi, HSE06 without spin–orbit coupling missed the measured gap by 0.5 eV on average, and was usually too wide.", "Coordinates of k are in the reciprocal axes of the conventional cell.", "The remaining notes are on the crystal's structure and ground state.", "With spin–orbit coupling a gap in r²SCAN is usually too narrow, so it needn't be nearer the real one than the gap without."], "caution": "Some of these results are doubtful; see the notes after them.", "values": {"refractive_index_at_long_wavelengths": 2.21, "electronic_permittivity": 4.87, "refractive_index_at_589_nm": 2.28, "refractive_index_at_589_nm_by_polarisation": {"across c": 2.29, "along c": 2.26}, "birefringence_at_long_wavelengths": 0.021, "birefringence_at_589_nm": 0.027, "abbe_number": 23, "onset_of_direct_absorption_at_1_per_μm_eV": 4.45, "onset_above_band_gap_eV": 0.19, "onset_of_direct_absorption_at_10_per_μm_eV": 4.47, "direct_absorption_at_589_nm_per_μm": 0, "efficiency_of_an_ideal_solar_cell_0.5_μm_thick_by_direct_absorption_percent": 0.0}, "structure": {"cell": {"a": 5.955, "c": 14.895}, "sites": [["Lu", "6a", 0, 0, 0], ["Bi", "6a", 0, 0, 0.2121], ["O", "18b", 0.0369, 0.4258, 0.2755]], "relaxed_in": "r²SCAN", "starting_structure": "a calculated one from the Materials Project"}, "ground_state": {"method": "r²SCAN", "program": "dft", "energy_above_hull_meV_per_atom": 42, "magnetic_order": "none"}, "notes_on_the_results": {"notes": ["Every transition is moved up by 0.75 eV, which makes the least direct gap 4.45 eV, as in HSE06. The band gap in HSE06 is 4.25 eV, and without phonons nothing is absorbed between the two.", "The transition across r²SCAN's least direct gap, at a point near k = (0.07, 0.47, 1), is allowed: its Kane energy 2|p|²/m is 1.57 eV, as a mean over polarisations (2.0 across c and 0.65 along c).", "Up to 11 eV, the mean ε₂, smoothed, has peaks of 5.2 at 5.2 eV, 7.4 at 7.0 eV and 6.5 at 8.6 eV.", "Spin–orbit coupling, which is left out, narrows the least direct gap by 0.52 eV, and may move the onsets by as much.", "The remaining notes are on the crystal's structure and ground state.", "Another structure of this formula, one built by analogy in space group C2/c, lies 11 meV per atom below the crystal.", "Without spin–orbit coupling, a wide gap in r²SCAN of an oxide of Bi is typically within about 10% of the measured edge of absorption."]}, "run_times": {"this_property": ["HSE06 single point with band energies (10 atoms, 50 k-points, bands at 4 k-points): 21 s on 16 vCPUs (AMD EPYC).", "r²SCAN single point with independent-particle optics, 2 runs (10 atoms, 5×5×5 k-mesh): 18 s (1 k-point for the optics, 29 empty bands) and 3.0 min (43 empty bands) on 4 vCPUs (AMD EPYC).", "Together these used 19 vCPU-minutes."]}}